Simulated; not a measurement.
{"formula": "Hf2SnC", "space_group": "P6_3/mmc", "property": "relaxed structure and ground state", "method": {"name": "r²SCAN0", "program": "dft", "in_general": "The crystal is relaxed with density functional theory in a plane-wave PAW code, using r²SCAN0, a hybrid of r²SCAN with a quarter of exact exchange, with spin. DFT starts from a learned potential's guess (PET-MAD or PET-OMat) where that lies near the starting structure, and from the starting structure too where the guess goes far. A few collinear magnetic orders are tried wherever a moment survives, and the relaxation keeps the starting symmetry unless such an order lowers it. All this is at 0 K, for perfectly ordered crystals, without zero-point energy, spin–orbit coupling, a Hubbard U or long-range dispersion forces. Here r²SCAN relaxes each crystal first and searches its magnetic orders. r²SCAN0 then relaxes it again on a coarser k-mesh, and its energy is corrected to the usual mesh by the change that r²SCAN shows between the two. In HSE06, where we tested it, that leaves an error of about 2 meV per atom in an insulator, and up to 20 in a metal. Where both functionals give a crystal no moments and a gap of over 0.15 eV, and r²SCAN shows that the coarser mesh displaces its structure, that is corrected in the same way."}, "notes": ["r²SCAN0 began from r²SCAN's result, and ran on a coarser k-mesh. Its energy is corrected to the usual mesh by the change that r²SCAN shows between the two, which in a metal leaves it uncertain by 5 to 20 meV per atom."], "structure": {"cell": {"a": 3.312, "c": 14.469}, "sites": [["Hf", "4f", "1/3", "2/3", 0.5852], ["Sn", "2c", "1/3", "2/3", 0.25], ["C", "2a", 0, 0, 0]], "relaxed_in": "r²SCAN0", "starting_structure": "a calculated one from the Materials Project", "before_relaxation": {"space_group": "P6_3/mmc", "cell": {"a": 3.327, "c": 14.416}, "sites": [["Hf", "4f", "1/3", "2/3", 0.5844], ["Sn", "2c", "1/3", "2/3", 0.25], ["C", "2a", 0, 0, 0]]}}, "values": {"volume_Å3_per_atom": 17.18, "density_g_per_cm3": 11.78, "formation_energy_eV_per_atom": -0.87, "band_gap_eV": 0.0, "magnetic_order": "none"}, "notes_on_the_results": {"notes": ["Relaxed Hf₂SnC: space group P6_3/mmc, 8 atoms in the primitive cell, 17.18 Å³ per atom, 11.78 g/cm³", "Neighbours: Hf has 3 C at 2.27 Å, 3 Sn at 3.06 Å and 9 Hf (3 at 3.12 and 6 at 3.31 Å). Sn has 6 Hf at 3.06 Å and 6 Sn at 3.31 Å [anticuboctahedron]. C has 6 Hf at 2.27 Å [CHf₆ octahedron, angles 87 to 93°].", "Formation energy: −0.870 eV per atom, from hcp Hf (space group P6_3/mmc), grey Sn (space group Fd-3m) and graphite (space group P6_3/mmc).", "Magnetism: no moments. No lower state with moments came from a search in r²SCAN.", "r²SCAN had relaxed the crystal to 17.32 Å³ per atom.", "Band gap (r²SCAN0): none, so it is a metal."]}, "run_times": {"this_calculation": ["r²SCAN single point, 7 runs (8 atoms): from 5 s (363 k-points, light settings) to 10 s (900 k-points) on 4 vCPUs (AMD EPYC), summing to 49 s.", "r²SCAN relaxation (8 atoms, 363 k-points, 5 steps): 8 s on 4 vCPUs (AMD EPYC).", "r²SCAN relaxation (8 atoms, 900 k-points, 5 steps): 7 s on 16 vCPUs (AMD EPYC).", "r²SCAN0 relaxation (8 atoms, 128 k-points, 6 steps): 4.0 min on 16 vCPUs (AMD EPYC).", "Together these used 70 vCPU-minutes."]}}